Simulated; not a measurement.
{"formula": "Sc2W3O12", "space_group": "Pbcn", "property": "point defect", "of": {"defect": "V on Sc's site"}, "method": {"name": "DD-RSH-CAM supercell at one k-point, with the atoms held where r²SCAN left them after a search in PBEsol, and corrected for its size", "program": "VASP 6.6.1, with our DFT code for the band gap and the permittivities, and pydefect 0.10.1 for the correction", "known_error": "Only four levels of V to Ni in semiconductors were checked, which were 0.5 eV from measured ones on average and up to 1.2."}, "notes": ["Charges from +2 to −4 were calculated, in a supercell of 68 atoms whose images lie 9.6 Å apart. There, at one mean-value k-point, away from Γ, VASP relaxed 36 defect structures with PBEsol, and then, with r²SCAN, the best at each charge that the defect held. A relaxation stops, often at its first step in the second functional, once it is predicted to gain under 4 meV more in the first or 8 meV in the second, and that gain is counted. One that runs out of steps may have up to 50 meV left. The size correction (after Kumagai and Oba) uses a static permittivity of 7.2 to 7.7 by axis.", "Where V has a partly filled d or f shell, its levels are less sure, since its structures and spins come from semilocal functionals, and a hybrid too can misplace such a shell.", "Only the nearest neighbours are listed, so longer bonds may be left out.", "The remaining notes are on the crystal's structure and ground state.", "In a wide-gap oxide of Ti, V, Nb, Ta, Mo or W, the gap in r²SCAN is typically 0 to 15% below the measured edge of absorption, by our tests."], "caution": "Some of these results are doubtful; see the notes after them.", "structure": {"cell": {"a": 13.365, "b": 9.621, "c": 9.718}, "sites": [["Sc", "8d", 0.119, 0.2493, 0.0342], ["W", "4c", 0, 0.9755, 0.25], ["W", "8d", 0.1444, 0.3959, 0.3809], ["O", "8d", 0.0275, 0.3216, 0.4247], ["O", "8d", 0.0604, 0.1301, 0.8742], ["O", "8d", 0.0904, 0.0828, 0.1689], ["O", "8d", 0.1397, 0.4219, 0.9081], ["O", "8d", 0.1692, 0.3634, 0.2044], ["O", "8d", 0.2392, 0.3212, 0.4853]], "relaxed_in": "r²SCAN", "starting_structure": "a measured one from the Crystallography Open Database"}, "values": {"host_band_gap_eV": 8.26, "stable_charges": [2, 1, 0, -1], "further_charges_may_be_stable": true, "transition_levels": [{"charges": "+2/+1", "above_valence_band_eV": 0.7, "below_conduction_band_eV": 7.55}, {"charges": "+1/0", "above_valence_band_eV": 2.9, "below_conduction_band_eV": 5.36}, {"charges": "0/-1", "above_valence_band_eV": 6.56, "below_conduction_band_eV": 1.69}]}, "ground_state": {"method": "r²SCAN", "program": "our DFT code", "energy_above_hull_meV_per_atom": 0, "magnetic_order": "none"}, "notes_on_the_results": {"notes": ["VASP then ran DD-RSH-CAM on eight of the defect's structures and on the perfect cell, with the atoms held. Those are the states that were stable in r²SCAN or might become so, with any other spin that lay lowest in PBEsol but that neither of the two could hold, and the hybrid hasn't tested any other charge. The valence-band top is the perfect cell's highest level, moved by r²SCAN's step from its k-point to the true top, and the gap of 8.3 eV is DD-RSH-CAM's by our DFT code. These values leave out spin–orbit coupling, which hardly changes the ground state's gap. DD-RSH-CAM's share of exact exchange falls from 100% at short range to 33% at long range, which is the inverse of the crystal's electronic permittivity, and is half way between at 0.4 Å. Where a band edge is made of d levels whose shell isn't full, DD-RSH-CAM's gap can be far too wide: by 1 to 3 eV in the monoxides from MnO to NiO (Liu et al., 2020, J. Phys.: Condens. Matter 32, 015502). In our tests it is 0.7 eV too wide in TiO₂, whose shell is empty, and in LiCoO₂, whose cobalt has no moment, it is 6.5 eV where HSE06 gives 4.2.", "A charge of −4 isn't counted, since its last carriers may belong to the host, and stay near the defect only in so small a cell. But it may be a real state of the defect.", "As the Fermi level rises through the gap, the defect's charge seems to go from +2 to +1, then 0, then −1, then −4. (+2/+1) lies 0.70 eV above the valence-band top and 7.55 eV below the conduction-band bottom. (+1/0) lies 2.90 eV above the valence-band top and 5.36 eV below the conduction-band bottom. (0/−1) lies 6.56 eV above the valence-band top and 1.69 eV below the conduction-band bottom. (−1/−4) isn't settled: at a charge of −3, a further hole may well be held like the one before it, but this method can't show by how much. Whatever that state's energy, the charges −2 and −4 cross 6.38 eV above the valence-band top and 1.87 eV below the conduction-band bottom. The charge of −1 may not be stable at all, since the state at a charge of −3 may lie lower.", "Counting from the valence-band top, the study from r²SCAN's energies, in HSE06's gap of 5.7 eV, has (+2/+1) at 1.64 eV; (+1/0) at 2.73 eV; (0/−1) at 4.32 eV. That puts (+2/+1) 4.11 eV, (+1/0) 3.02 eV and (0/−1) 1.42 eV below HSE06's conduction-band bottom.", "At a charge of +2, it has 6 O at 1.82 to 1.94 Å, where Sc had 6 O at 2.07 to 2.12 Å. At a charge of +1, with one unpaired electron and 95% of the atoms' spin on one V, it has 6 O at 1.86 to 1.95 Å, where Sc had 6 O at 2.07 to 2.12 Å. At a charge of 0, with two unpaired electrons and 95% of the atoms' spin on one V, it has 6 O at 1.98 to 2.01 Å, where Sc had 6 O at 2.07 to 2.12 Å. At a charge of −1, with three unpaired electrons and 84% of the atoms' spin on one V, it has 6 O at 2.04 to 2.07 Å, where Sc had 6 O at 2.07 to 2.12 Å. At a charge of −4, with four unpaired electrons and 44% of the atoms' spin on one V, it has 6 O at 1.99 to 2.02 Å, where Sc had 6 O at 2.07 to 2.12 Å.", "At a charge of −4, DD-RSH-CAM leaves a force of 2.5 eV/Å, net of any in the perfect cell, on an atom, so that state might gain up to some tenths of an eV by relaxing.", "These further numbers aren't settled. Another state at a charge of −2 isn't counted, since a carrier is held only weakly or loosely, and a distortion that wasn't calculated might trap it. If it is counted, then by DD-RSH-CAM's own states, at +2, +1, 0, −1, −2 and −4, (−1/−2) lies 0.59 eV below the conduction-band bottom, and (−2/−4) lies 0.42 eV below the conduction-band bottom."]}, "run_times": {"this_property": ["Our DFT code, r²SCAN DFPT permittivity and Born charges with their ground state (68 atoms, 8 k-points, further k-points of its own for the field's response): 2.1 min on 16 vCPUs (AMD EPYC).", "Our DFT code, RPA@r²SCAN dielectric matrix at one q-point with its ground state (68 atoms, 1 k-point, 5,212 empty bands, 100 eV screening cutoff): 11 min on 16 vCPUs (AMD EPYC).", "Our DFT code, DD-RSH-CAM single point (68 atoms, 4 k-points): 5.3 min on 32 vCPUs (AMD EPYC).", "Our DFT code, DD-RSH-CAM's screened stand-in single point with band energies (68 atoms, 4 k-points, bands at 3 k-points): 11 min on 32 vCPUs (AMD EPYC).", "Our DFT code, r²SCAN single point (68 atoms, 8 k-points): 11 s on 16 vCPUs (AMD EPYC).", "Our DFT code, HSE06 single point with band energies (68 atoms, 4 k-points, bands at 3 k-points): 7.9 min on 32 vCPUs (Intel Xeon).", "Our DFT code, r²SCAN single point with band energies (68 atoms, 3×3×3 k-mesh, bands at 4 k-points): 22 s on 16 vCPUs (AMD EPYC).", "Our DFT code, r²SCAN DFPT Γ-point phonons, permittivity and Born charges with their ground state (68 atoms, 8 k-points, further k-points of its own for the field's response): 5.4 min on 16 vCPUs (AMD EPYC).", "pydefect, finite-size charge corrections, 43 runs: 2 to 3 s each on 4 vCPUs, summing to 93 s.", "Its runs, timed or not, include those on the perfect crystal, and the semilocal search for the defect's structures."]}}